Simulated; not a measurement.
{"formula": "K8H3Br4Cl", "space_group": "R-3m", "property": "refractive index and optical absorption", "method": {"name": "r²SCAN+rVV10 by independent particles, moved to HSE06's gap, without excitons, local fields, phonons or spin–orbit coupling", "program": "dft", "known_error": "In our tests on 54 crystals with direct gaps over 1.2 eV, it missed the refractive index measured below the gap by 3% on average, while Abbe numbers were about a quarter too high, and absorption near the edge was often only half the measured."}, "notes": ["The onsets rest on HSE06's gap, which is too narrow in such halides, and leave out excitons, which lower a real edge and so take back part of that error. In our tests on five, that gap lay from 1.5 eV under the measured edge of absorption to 0.3 above it.", "Coordinates of k are in the reciprocal axes of the conventional cell.", "The remaining notes are on the crystal's structure and ground state.", "The gap in r²SCAN+rVV10 is typically 20 to 30% too narrow, by our tests."], "structure": {"cell": {"a": 8.778, "c": 21.666}, "sites": [["K", "6c", 0, 0, 0.2401], ["K", "18h", 0.1621, 0.8379, 0.092], ["H", "9d", 0.5, 0, 0.5], ["Br", "3a", 0, 0, 0], ["Br", "9e", 0.5, 0, 0], ["Cl", "3b", 0, 0, 0.5]], "relaxed_in": "r²SCAN+rVV10", "starting_structure": "a calculated one from the Alexandria database"}, "values": {"refractive_index_at_long_wavelengths": 1.6, "electronic_permittivity": 2.56, "refractive_index_at_589_nm": 1.63, "birefringence_at_long_wavelengths": 0.005, "birefringence_at_589_nm": 0.004, "abbe_number": 29, "onset_of_direct_absorption_at_1_per_μm_eV": 4.98, "onset_above_band_gap_eV": 0.1, "onset_of_direct_absorption_at_10_per_μm_eV": 5.22, "direct_absorption_at_589_nm_per_μm": 0, "efficiency_of_an_ideal_solar_cell_0.5_μm_thick_by_direct_absorption_percent": 0.0}, "ground_state": {"method": "r²SCAN+rVV10", "program": "dft", "energy_above_hull_meV_per_atom": 28, "magnetic_order": "none"}, "notes_on_the_results": {"notes": ["Every transition is moved up by 0.63 eV, which makes the least direct gap 4.88 eV, as in HSE06. That is also its band gap. The calculated cell is nearly 4 copies of a smaller one, whose bands it folds together, so the least direct gap here may be an indirect gap of that smaller cell.", "The transition across r²SCAN+rVV10's least direct gap, at the zone-boundary point k = (0, 0, 1.5) in this cell's folded zone, is weak: its Kane energy 2|p|²/m is 0.53 eV, as a mean over polarisations (0.80 across c and 0.00 along c). That is summed over the 2 transitions within about 0.03 eV of the lowest. The first transition at that point whose mean Kane energy is 1 eV or more lies 0.11 eV higher.", "Some polarisation reaches 1 per μm at 4.96 eV, and at 5.12 eV all of them do, a spread of 0.17 eV. By axis, it is first reached at 4.96 eV across c and 5.12 eV along c.", "Up to 12 eV, the mean ε₂, smoothed by 0.1 eV, has peaks of 2.4 at 5.6 eV, 2.9 at 8.1 eV and 3.5 at 11.3 eV."]}, "run_times": {"this_property": ["HSE06 single point with band energies (16 atoms, 16 k-points, bands at 3 k-points): 37 s on 16 vCPUs (Intel Xeon).", "r²SCAN+rVV10 single point with independent-particle optics (16 atoms, 50 k-points, 140 bands, k·p interpolation between the k-points): 89 s on 4 vCPUs (Intel Xeon).", "r²SCAN+rVV10 single point with independent-particle optics (16 atoms, 50 k-points, 1 k-point for the optics, 41 empty bands): 56 s on 4 vCPUs (Intel Xeon).", "Together these used 20 vCPU-minutes."]}}